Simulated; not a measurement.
{"formula": "La3RhAu", "space_group": "Cmcm", "property": "Mössbauer parameters", "of": {"nucleus": "197Au"}, "method": {"name": "r²SCAN", "program": "dft", "known_error": "Those of linear gold(I) were 11 to 38% too small, and those of square-planar gold(III) up to 1.9 mm/s off, most of all where the measured one is near zero."}, "notes": ["Spin–orbit coupling is left out, which can move the gradients at and beside Au. In our tests it moved some heavy elements' by next to nothing, and Bi's in Bi₂Se₃ by over half.", "The line was fitted to shifts from −1.47 to +2.45 mm/s, so one outside that range may be further off."], "caution": "The crystal's structure or ground state is in some doubt; see the notes after the results.", "values": {"sites": {"Au": {"isomer_shift_mm_per_s": null, "quadrupole_splitting_mm_per_s": -2.32, "Vzz_1e21_V_per_m2": -21.3, "asymmetry": 0.39, "Vzz_axis": "along c"}}}, "structure": {"cell": {"a": 4.15, "b": 13.545, "c": 10.707}, "sites": [["La", "4c", 0, 0.0798, 0.25], ["La", "8f", 0, 0.3635, 0.0645], ["Rh", "4a", 0, 0, 0], ["Au", "4c", 0, 0.7494, 0.25]], "relaxed_in": "r²SCAN", "starting_structure": "a calculated one from the Alexandria database"}, "ground_state": {"method": "r²SCAN", "program": "dft", "energy_above_hull_meV_per_atom": 25, "magnetic_order": "none"}, "notes_on_the_results": {"notes": ["The parameters are for atoms at rest. Velocities are for the γ ray of 77.3 keV. The splitting has the sign of eQVzz, for the ground level's tabulated quadrupole moment Q of +547 mb (Stone, IAEA, INDC(NDS)-0833, 2021).", "At Au the isomer shift comes out as +7.36 mm/s.", "By Löwdin's projections in the DFT code, Au's d orbitals hold 9.59 electrons, and dxy + dx²−y² − (dxz + dyz)/2 − dz² is −0.01, with z along the axis of Vzz. These counts move charge from anions to cations, so they compare only between sites with like neighbours, and to about 0.03 electron. A positive imbalance makes Vzz more positive, but uneven p orbitals, which aren't counted, often outweigh it.", "The isomer shift is against a source in Pt, from the density at the nucleus by a straight line that is fitted to the measured shifts of 12 sites. It misses those by nearly a fifth of their range, so the shift isn't given as a value.", "The remaining notes are on the crystal's structure and ground state.", "Another structure of this formula, one built by analogy with a form of La₃RhPb, in space group Pnma, lies 20 meV per atom below the crystal."]}, "run_times": {"this_property": ["r²SCAN single point with electric field gradients (10 atoms, 1,280 k-points): 2.2 min on 4 vCPUs (Intel Xeon).", "r²SCAN single point with electric field gradients on a coarser k-mesh as a check (10 atoms, 600 k-points): 2.6 min on 4 vCPUs (Intel Xeon).", "r²SCAN single point (10 atoms, 288 k-points): 41 s on 4 vCPUs (AMD EPYC).", "Together these used 22 vCPU-minutes."]}}